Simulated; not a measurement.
{"formula": "Tl6SI4", "space_group": "P4/mnc", "property": "the band gap in LAK, TASK, mTASK or HLE17, semilocal stand-ins for a hybrid", "method": {"name": "a meta-GGA made for gaps, starting from the crystal as relaxed in r²SCAN+rVV10", "program": "VASP 6.6.1", "settings": {"functional": "mTASK"}, "run_in": "mTASK", "in_general": "Each meta-GGA is self-consistent on the ground state's structure and magnetic order, without spin–orbit coupling. Against measured gaps, our mean signed errors for s–p semiconductors and for insulators over 4.5 eV were: TASK +0.1 and −0.5 eV, mTASK +0.4 and +0.5, LAK −0.2 and −2.4, HLE17 −0.3 and −1.7, and r²SCAN −0.6 and −2.5. All were low for oxides with empty d shells, and TASK averaged −0.7 in oxides and fluorides. VASP gives the levels, and our own scripts find the band edges. Any check in GPAW calls Libxc through a wrapper of our own for LAK and HLE17, and makes some of its PAW files afresh.", "caveats": ["With Tl, Pb or Bi, mTASK's gaps lay 1.0 eV over the measured ones on average in our six tests, partly for want of spin–orbit coupling."]}, "notes": ["With Tl, Pb or Bi, mTASK's gaps lay 1.0 eV over the measured ones on average in our six tests, partly for want of spin–orbit coupling."], "structure": {"cell": {"a": 9.123, "c": 9.635}, "sites": [["Tl", "4e", 0, 0, 0.2999], ["Tl", "8h", 0.1086, 0.3106, 0], ["S", "2a", 0, 0, 0], ["I", "8g", 0.1623, 0.6623, 0.25]], "relaxed_in": "r²SCAN+rVV10", "starting_structure": "a measured one from the Crystallography Open Database"}, "values": {"band_gap_in_mTASK_in_eV": 3.2, "excess_of_the_least_direct_gap_over_the_band_gap_in_mTASK_in_eV": 0}, "notes_on_the_results": {"notes": ["Band gap in mTASK, by VASP, on the structure that r²SCAN+rVV10 gave: 3.20 eV, direct, at Γ.", "Band gap in r²SCAN+rVV10 itself, by our DFT code in the ground state: 1.75 eV, direct, at Γ."]}, "run_times": {"this_calculation": ["VASP, mTASK ground state and band-edge search (22 atoms, 3×3×3 k-mesh): 28 min on 16 vCPUs (AMD EPYC)."]}}